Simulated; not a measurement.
{"formula": "TiCo2", "space_group": "Fd-3m", "property": "phonon-limited electrical resistivity", "method": {"name": "An attempt at harmonic phonons and their coupling to the electrons by linear response in r²SCAN, without spin–orbit coupling", "program": "dft", "known_error": "In our tests, several metals that have been made had an imaginary phonon in PBEsol, and of the 48 that didn't, three had one in r²SCAN."}, "notes": ["The run wasn't on the structure given, but on the one to which it relaxes again in r²SCAN without moments.", "The remaining notes are on the crystal's structure and ground state.", "r²SCAN puts the magnetic metals Cr, Fe and Co too low in energy beside many of their compounds, so one that has been made can seem unstable, most of all where that element is among its competing phases.", "r²SCAN can give a metal moments that are too large, or that the real one lacks, and can choose the wrong order."], "structure": {"origin_choice": 2, "cell": {"a": 6.687}, "sites": [["Ti", "8a", 0.125, 0.125, 0.125], ["Co", "16d", 0.5, 0.5, 0.5]], "relaxed_in": "r²SCAN", "starting_structure": "a measured one from the Crystallography Open Database"}, "values": {"resistivity_300K_microohm_cm": null}, "ground_state": {"method": "r²SCAN", "program": "dft", "energy_above_hull_meV_per_atom": 48, "magnetic_order": "ferrimagnetic"}, "notes_on_the_results": {"notes": ["No value is given. The ground state has moments, which a run in PBEsol didn't keep, and this calculation is of the crystal without them.", "In r²SCAN it has an imaginary harmonic phonon, of 4.4i meV at Γ. The crystal may distort, or be held by its atoms' own motion, or the functional may be wrong. A mode this small can also come from too few k-points. Over the three modes of that frequency, Co has 100% of the atoms' mean square displacement. Of the mean square motion between Co and its nearest neighbours (Co), nearly all is across the bonds. The run stops at the first plainly imaginary phonon, so any that it hadn't reached may be more so."]}, "run_times": {"this_property": ["r²SCAN single point, 2 runs (6 atoms): 2 s (5×5×5 k-mesh) and 8 s (11×11×11 k-mesh) on 4 vCPUs (Intel Xeon).", "r²SCAN relaxation (6 atoms, 8×8×8 k-mesh, 7 steps): 22 s on 4 vCPUs (Intel Xeon).", "r²SCAN DFPT electron–phonon coupling with its ground state, Boltzmann resistivity and Eliashberg equations, stopped early after an imaginary phonon (6 atoms, 432 k-points, 16-point q-mesh): 61 s on 16 vCPUs (Intel Xeon).", "Together these used 18 vCPU-minutes."]}}